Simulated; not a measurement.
{"formula": "WC", "space_group": "P-6m2", "property": "relaxed structure and ground state", "method": {"name": "vdW-DF3-opt2", "program": "VASP 6.6.1", "in_general": "The crystal is relaxed with density functional theory in VASP, a plane-wave PAW code, using vdW-DF3-opt2, a nonlocal van der Waals functional, with spin. DFT starts from a learned potential's guess (PET-MAD or PET-OMat) where that lies near the starting structure, and from the starting structure too where the guess goes far. A few collinear magnetic orders are tried wherever a moment survives, and the relaxation keeps the starting symmetry unless such an order lowers it. All this is at 0 K, for perfectly ordered crystals, without zero-point energy, spin–orbit coupling or a Hubbard U. VASP gives the energies, forces and stresses, and our own optimiser moves the atoms and the cell, with the stress corrected for the finite cutoff."}, "values": {"volume_Å3_per_atom": 10.42, "density_g_per_cm3": 15.6, "formation_energy_eV_per_atom": -0.226, "band_gap_eV": 0.0, "magnetic_order": "none"}, "structure": {"cell": {"a": 2.911, "c": 2.84}, "sites": [["W", "1a", 0, 0, 0], ["C", "1d", "1/3", "2/3", 0.5]], "relaxed_in": "vdW-DF3-opt2", "starting_structure": "a measured one from the Crystallography Open Database", "before_relaxation": {"space_group": "P-6m2", "cell": {"a": 2.906, "c": 2.838}, "sites": [["W", "1a", 0, 0, 0], ["C", "1d", "1/3", "2/3", 0.5]]}}, "measured": ["Measured at 300 K: a = 2.906 Å and c = 2.838 Å (Litasov et al., Journal of Applied Physics, 2010; COD 1501516). The relaxed volume is 0.4% larger."], "notes_on_the_results": {"notes": ["Relaxed WC: space group P-6m2, 2 atoms in the primitive cell, 10.42 Å³ per atom, 15.60 g/cm³", "Neighbours: W has 6 C at 2.20 Å and 8 W (2 at 2.84 and 6 at 2.91 Å) [WC₆ trigonal prism]. C has 6 W at 2.20 Å.", "Formation energy: −0.226 eV per atom, from bcc W (space group Im-3m) and graphite (space group P6_3/mmc).", "Magnetism: no moments. No lower state came from starting with parallel spins.", "Band gap (vdW-DF3-opt2): none, so it is a metal. Its electrons could fill whole bands, but these overlap the next by at least 1.20 eV. The density of states at the Fermi level, averaged over about 0.1 eV, is 0.15 per eV per atom."]}, "run_times": {"this_calculation": ["VASP, vdW-DF3-opt2 single point, 3 runs (2 atoms, light settings): from 9 s (13×13×13 k-mesh) to 14 s (252 k-points, spin-polarised) on 16 vCPUs (AMD EPYC), summing to 36 s.", "The learned potential PET-OMat, finite-difference Hessian to precondition DFT's relaxation, 2 runs (2 atoms): 10 to 11 s each on 4 vCPUs (AMD EPYC).", "VASP, vdW-DF3-opt2 relaxation, 2 runs (2 atoms, 3 steps): 37 s (14×14×14 k-mesh) and 60 s (6,156 k-points) on 16 vCPUs (AMD EPYC).", "VASP, vdW-DF3-opt2 single point with band energies (2 atoms, 14×14×14 k-mesh, bands at 384 k-points): 38 s on 16 vCPUs (AMD EPYC).", "Together these used 47 vCPU-minutes."]}}